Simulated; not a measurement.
{"formula": "Hf2Zr3P2Te4", "space_group": "R-3m", "property": "band gap", "method": {"name": "HSE06, without phonons or spin–orbit coupling, but for the values that name the coupling", "program": "dft", "known_error": "In our tests HSE06 closed several narrow gaps, of up to 0.3 eV, and an optical one of 0.75 eV. A zero can also be false where the real crystal has a lower symmetry."}, "notes": ["The calculation keeps the crystal's symmetry, so it could miss a gap that needs orbitals or charges to order, or atoms to pair."], "structure": {"cell": {"a": 3.8, "c": 61.509}, "sites": [["Hf", "6c", 0, 0, 0.4424], ["Zr", "3a", 0, 0, 0], ["Zr", "6c", 0, 0, 0.0641], ["P", "6c", 0, 0, 0.2467], ["Te", "6c", 0, 0, 0.1394], ["Te", "6c", 0, 0, 0.3644]], "relaxed_in": "r²SCAN+rVV10", "starting_structure": "a calculated one, made by putting other elements into a structure from the Materials Project or the Crystallography Open Database and relaxing it with the learned potential PET-OMat"}, "values": {"band_gap_eV": 0.0, "band_gap_with_spin_orbit_eV": 0.0}, "ground_state": {"method": "r²SCAN+rVV10", "program": "dft", "energy_above_hull_meV_per_atom": 19, "band_gap_eV": 0.0, "band_gap_with_spin_orbit_eV": 0.0, "magnetic_order": "none"}, "notes_on_the_results": {"notes": ["When HSE06 is made self-consistent with spin–orbit coupling, any gap is still under 0.05 eV."]}, "run_times": {"this_property": ["HSE06 single point with band energies (11 atoms, 64 k-points, bands at 9 k-points): 52 s on 16 vCPUs (AMD EPYC).", "HSE06+SOC single point with band energies (11 atoms, 64 k-points, bands at 3 k-points): 3.6 min on 32 vCPUs (AMD EPYC).", "Together these used 2.2 vCPU-hours."]}}